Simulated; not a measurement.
{"formula": "C4H6F4Li2N2O11S4", "space_group": "P-1", "property": "Bader charges", "method": {"name": "r²SCAN+rVV10, with Bader's analysis of the density", "program": "our DFT code", "known_error": "In our tests on over 100 crystals, our DFT code's and VASP's mean charges of an element differed by 0.01 e in the median, and by about 0.3 e at most, in perchlorates, where our DFT code's match a calculation with all the electrons."}, "notes": ["Sites are numbered by element in the order of the structure's list, and are given only where an element's atoms differ by 0.05 e or more.", "A Bader charge is not an oxidation state: in a salt it's usually smaller, and in an alloy it also counts how the atoms share the space.", "Our own script averages the atoms' charges, and gives any maximum of the density on a bond between two like atoms of a non-metal or metalloid to those atoms.", "The remaining notes are on the crystal's structure and ground state.", "The gap in r²SCAN+rVV10 is typically 20 to 30% too narrow, by our tests."], "caution": "The crystal's structure or ground state is in some doubt; see the notes after the results.", "values": {"mean_charges_e": {"Li": 0.92, "C": 0.77, "N": -1.76, "H": 0.09, "S": 3.92, "O": -1.34, "F": -0.72}, "charges_of_unlike_sites_e": {"C1": -0.04, "C2": 1.04, "C3": 1.7, "C4": 0.39, "O1": -1.37, "O2": -1.4, "O3": -1.23, "O4": -1.39, "O5": -1.4, "O6": -1.37, "O7": -1.41, "O8": -1.14, "O9": -1.39, "O10": -1.23, "O11": -1.4}, "mean_basin_volumes_Å3": {"Li": 3.1, "C": 7.5, "N": 15.8, "H": 6.2, "S": 4.0, "O": 17.2, "F": 15.8}}, "structure": {"cell": {"a": 7.267, "b": 9.204, "c": 12.681, "alpha": 77.43, "beta": 77.21, "gamma": 73.43}, "sites": [["Li", "2i", 0.0227, 0.5022, 0.3267], ["Li", "2i", 0.3714, 0.4198, 0.8151], ["C", "2i", 0.0577, 0.8658, 0.6526], ["C", "2i", 0.1735, 0.7224, 0.7085], ["C", "2i", 0.3379, 0.729, 0.7642], ["C", "2i", 0.4852, 0.1226, 0.1934], ["N", "2i", 0.14, 0.7555, 0.0115], ["N", "2i", 0.5022, 0.3201, 0.484], ["H", "2i", 0.0175, 0.0599, 0.2865], ["H", "2i", 0.0461, 0.1583, 0.3868], ["H", "2i", 0.154, 0.9279, 0.5934], ["H", "2i", 0.3463, 0.1868, 0.2328], ["H", "2i", 0.488, 0.8284, 0.893], ["H", "2i", 0.4917, 0.0012, 0.2049], ["S", "2i", 0.0739, 0.2484, 0.9906], ["S", "2i", 0.2254, 0.7234, 0.1192], ["S", "2i", 0.291, 0.2979, 0.5021], ["S", "2i", 0.3822, 0.7103, 0.4184], ["O", "2i", 0.0964, 0.2311, 0.1016], ["O", "2i", 0.1641, 0.6092, 0.2051], ["O", "2i", 0.1505, 0.5943, 0.7162], ["O", "2i", 0.1637, 0.3404, 0.5997], ["O", "2i", 0.1457, 0.365, 0.911], ["O", "2i", 0.2076, 0.6607, 0.4588], ["O", "2i", 0.2213, 0.3484, 0.3999], ["O", "2i", 0.3608, 0.8679, 0.754], ["O", "2i", 0.4292, 0.7163, 0.0908], ["O", "2i", 0.4332, 0.6126, 0.8117], ["O", "2i", 0.5031, 0.3257, 0.6841], ["F", "2i", 0.1328, 0.8783, 0.1678], ["F", "2i", 0.201, 0.0932, 0.9505], ["F", "2i", 0.3251, 0.1175, 0.5207], ["F", "2i", 0.3135, 0.8926, 0.3957]], "relaxed_in": "r²SCAN+rVV10", "starting_structure": "a measured one from the Crystallography Open Database"}, "ground_state": {"method": "r²SCAN+rVV10", "program": "our DFT code", "energy_above_hull_meV_per_atom": 274, "magnetic_order": "none"}, "notes_on_the_results": {"notes": ["The basins leave out 4% of the cell, where the density is under 0.001 electrons per bohr³.", "The remaining notes are on the crystal's structure and ground state.", "The crystal's relaxation moved far from the starting structure.", "Its volume ends 7% smaller than in the measured structure from which it began. The calculation leaves out thermal and zero-point expansion."]}, "run_times": {"this_property": ["Our DFT code, r²SCAN+rVV10 single point with Bader charges (66 atoms, 60 k-points): 78 s on 16 vCPUs (AMD EPYC)."]}}